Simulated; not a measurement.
{"formula": "Ca2Cu6Sb5", "space_group": "I4/mmm", "property": "optical response and colour of a metal", "method": {"name": "r²SCAN", "program": "dft", "known_error": "In our tests on 21 metals, its reflectance near 633 nm missed the measured one by 4 percentage points in the median, but by 19 to 28 in copper, TiN and AuAl₂, and in an earlier test by 38 in VN."}, "notes": ["The spectrum is that of independent particles, without local fields or spin–orbit coupling. The free electrons' damping isn't calculated, but taken as 0.1 eV. The transitions between bands are smeared by 0.1 eV, and their lifetimes, which would smooth peaks and dips, are left out.", "A reflectance is a flat surface's at normal incidence, and the colour is that of its mirror reflection in daylight. They and ε are means over polarisations. The film is free-standing and has that mean ε, and the sunlight is AM1.5G. The sphere is far smaller than the wavelength, and a value for a range is a mean over photon energy.", "r²SCAN puts the filled d bands of Cu too high, so any transitions from them begin too low, in a true metal by some tenths of an eV.", "The lowest plasmon is taken as the first energy at which ε₁ rises through zero with an ε₂ under 2, or under 5 if that zero is sharp. The strongest peak of energy loss can lie far higher. Over 8 eV ε₁ often grazes zero, so the plasmon can be many eV wide, and another zero could have counted. Its energy hasn't been tested against measurement."], "values": {"unscreened_plasma_energy_of_free_electrons_eV": 3.15, "least_unscreened_plasma_energy_over_polarisations_eV": 2.75, "polarisation_of_plasmon_and_onset": "across c", "lowest_plasmon_eV": 14.02, "interband_onset_eV": null, "reflectance_percent": {"450 nm": 52, "550 nm": 51, "633 nm": 49, "650 nm": 48}, "permittivity_at_633_nm": {"ε1": 8.7, "ε2": 19}, "interband_ε2": {"0.5 eV": 26, "0.75 eV": 14, "1 eV": 15, "1.25 eV": 16, "1.5 eV": 18, "2 eV": 19, "3 eV": 16, "5 eV": 7.2}, "colour_CIELAB": {"L*": 77, "a*": 0, "b*": 0, "C*": 0}, "sunlight_absorbed_by_an_opaque_piece_percent": 51, "daylight_through_a_10_nm_film_percent": 24, "width_of_hyperbolic_range_eV": 0.0, "absorption_of_a_small_sphere_in_water_um2_per_um3": {"400 to 700 nm": 12, "700 to 1350 nm": 5.5}, "mean_interband_ε2_from_800_to_2500_nm": 16}, "structure": {"cell": {"a": 4.426, "c": 27.895}, "sites": [["Ca", "4e", 0, 0, 0.1439], ["Cu", "4d", 0, 0.5, 0.25], ["Cu", "8g", 0, 0.5, 0.0506], ["Sb", "2a", 0, 0, 0], ["Sb", "4e", 0, 0, 0.2989], ["Sb", "4e", 0, 0, 0.4012]], "relaxed_in": "r²SCAN", "starting_structure": "a calculated one from the Open Quantum Materials Database"}, "ground_state": {"method": "r²SCAN", "program": "dft", "energy_above_hull_meV_per_atom": 105, "magnetic_order": "none"}, "notes_on_the_results": {"notes": ["The free electrons' plasma energy is 3.15 eV (3.3 across c and 2.8 along c). The plasmon is given for light polarised across c, where the crystal conducts best. That polarisation's ε₁ first rises through zero at 0.96 eV, but with an ε₂ of 11 that is too damped to count as a plasmon. The lowest zero that is sharp, or has little loss, is the plasmon at 14.02 eV.", "Up to 8 eV, the mean ε₂ of the transitions between bands has a local peak of 20 at 2.1 eV. For light polarised across c, the ε₂ of the transitions between bands is already over 1 at 0.3 eV, the lowest energy that is looked at, so no onset is given. A clear window, in which it stays under 1 just above the plasmon, is looked for only where the plasmon lies under 5 eV.", "At 633 nm, by axis, ε is 14 + 14i across c and −2.4 + 28i along c. Depending on the polarisation, it reflects 44% across c and 60% along c, a contrast of 17 points by the unrounded values.", "Between 0.5 and 5 eV, a small sphere of it in water absorbs with its most prominent peak at 0.96 eV, where its cross-section for each volume is 6.7 μm² per μm³ and ε is −0.17 + 11i for the polarisation that absorbs most. By 5 eV that cross-section has risen further, to 69. The sphere's plasmon needs ε₁ near −3.5 and a small ε₂.", "From 1.73 eV to 3.16 eV, ε₁ is negative for one polarisation and positive for another, and that is the widest of several such stretches. But to count as hyperbolic it has to be larger in size than ε₂ in both, and no such range is 0.05 eV wide. Within that stretch it comes nearest at 2.72 eV, where ε is 7.8 + 19i across c and −5.4 + 15i along c."]}, "run_times": {"this_property": ["r²SCAN single point with independent-particle optics (13 atoms, 256 k-points, 128-point k-mesh for the optics, 194 bands, k·p interpolation between the k-points): 2.5 min on 4 vCPUs (Intel Xeon)."]}}